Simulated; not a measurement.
{"formula": "Cs2U2NpSe6", "space_group": "C2/m", "property": "a calculation that gave no result", "of": {"calculation": "an absorption spectrum", "settings": {"gap": "HSE06", "wavelength": 589, "thickness": 500}}, "method": {"name": "an absorption spectrum, for the crystal as relaxed in r²SCAN+rVV10", "program": "dft"}, "notes": ["The remaining notes are on the crystal's structure and ground state.", "A partly filled 5f shell has several states in r²SCAN, and a calculation can end in one that is up to 0.1 eV per atom above the lowest, with another gap and another ranking of the magnetic orders.", "The ground state's moments on uranium and neptunium are the spins alone, without the orbital moments that spin–orbit coupling brings. The real moments on uranium and neptunium, and their order, may be quite different, or they may vanish.", "r²SCAN+rVV10 can choose the wrong magnetic order, or give one to a crystal that really has none."], "caution": "The crystal's structure or ground state is in some doubt; see the notes after the results.", "structure": {"cell": {"a": 7.393, "b": 12.708, "c": 8.802, "beta": 106.1}, "sites": [["Cs", "4g", 0, 0.1658, 0], ["U", "4h", 0, 0.3337, 0.5], ["Np", "2c", 0, 0, 0.5], ["Se", "4i", 0.277, 0, 0.3154], ["Se", "8j", 0.2279, 0.1692, 0.6856]], "relaxed_in": "r²SCAN+rVV10", "starting_structure": "a calculated one from the Alexandria database"}, "ground_state": {"method": "r²SCAN+rVV10", "program": "dft", "energy_above_hull_meV_per_atom": 0, "magnetic_order": "ferromagnetic", "kind_of_order_is_decided_in_this_method": false}, "notes_on_the_results": {"notes": ["It stopped with an error.", "The remaining notes are on the crystal's structure and ground state.", "The magnetic order is undecided, since the states that were compared may fill their orbitals differently.", "In r²SCAN+rVV10, a gap as narrow as this crystal's is often half the real one, or less."]}, "run_times": {"this_calculation": ["r²SCAN+rVV10 single point with independent-particle optics, stopped by an error (11 atoms, 245 k-points, 104 empty bands, spin-polarised): 27 min on 32 vCPUs (Intel Xeon)."]}}